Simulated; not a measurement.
{"formula": "WMo2Te2Se4", "space_group": "P3m1", "property": "Seebeck coefficient against doping and temperature", "of": {"carriers": "holes"}, "method": {"name": "Boltzmann equation at a constant relaxation time, on HSE06's bands with spin–orbit coupling, as our own script fitted them to its levels and r²SCAN's", "program": "The DFT code and BoltzTraP2 26.3.1", "known_error": "In our tests on 16 doped crystals with gaps under 1 eV in r²SCAN, it missed 66 measured coefficients by 20 μV/K in the median, and nine in ten by under 70. Our checks add no k-points between the lines that a note describes, so a value can occasionally be off by several times what they show, above all where many bands cross near an edge, as in a supercell."}, "notes": ["Each mass is that of one parabolic band with as many holes and the same conductivity or Seebeck coefficient. Those are of the holes alone, and count the undoped crystal's own among them.", "While one sign of carrier conducts, the coefficient depends on how the relaxation time changes with energy, and not on its length. The second set of values has scattering in proportion to the density of states, which in doped crystals missed measurements by more, nearly always falling short, and sometimes had the wrong sign.", "The highest power factor is sought among the dopings of 10¹⁷ to 10²¹ per cm³ that give the coefficient the carriers' own sign, and leave the Fermi level within 0.5 eV of the gap.", "Doping only moves the Fermi level in the static crystal's bands, which is crude at 10²¹ per cm³. Phonon drag and polarons are left out, and whether the crystal can be so doped or so heated isn't calculated.", "The remaining notes are on the crystal's structure and ground state.", "Without spin–orbit coupling, a narrow gap in r²SCAN+rVV10 of a compound of Sb, Te, Hg or Tl can be too wide as well as too narrow."], "caution": "Some of these results are doubtful; see the notes after them.", "values": {"net_doping_per_cm3": [1e+18, 1e+19, 1e+20, 1e+21], "seebeck_coefficient_microvolt_per_K": {"300 K": [590, 392, 199, 33], "600 K": [614, 456, 260, 77], "900 K": [-127, 407, 300, 116]}, "seebeck_coefficient_with_scattering_by_density_of_states_microvolt_per_K": {"300 K": [528, 331, 149, 7], "600 K": [64, 404, 219, 46], "900 K": [-370, -150, 246, 82]}, "seebeck_coefficient_by_axis_microvolt_per_K": {"a": {"300 K": [590, 392, 199, 33], "600 K": [614, 456, 260, 77], "900 K": [-126, 407, 300, 116]}, "c": {"300 K": [null, null, null, null], "600 K": [null, null, null, null], "900 K": [null, null, null, null]}}, "conductivity_over_relaxation_time_1e18_per_ohm_m_s": {"300 K": [0.025, 0.25, 2.5, 16], "600 K": [0.021, 0.21, 2.0, 14], "900 K": [0.11, 0.19, 1.6, 13]}, "conductivity_over_relaxation_time_by_axis_1e18_per_ohm_m_s": {"a": {"300 K": [0.038, 0.38, 3.8, 24], "600 K": [0.032, 0.31, 3.0, 21], "900 K": [0.16, 0.28, 2.4, 19]}, "c": {"300 K": [null, null, null, null], "600 K": [null, null, null, null], "900 K": [null, null, null, null]}}, "undoped_seebeck_coefficient_microvolt_per_K": {"600 K": -389, "900 K": -242}, "undoped_seebeck_coefficient_with_scattering_by_density_of_states_microvolt_per_K": {"600 K": -549, "900 K": -354}, "undoped_seebeck_coefficient_by_axis_microvolt_per_K": {"a": {"600 K": -389, "900 K": -240}, "c": {"600 K": null, "900 K": null}}, "undoped_conductivity_over_relaxation_time_1e18_per_ohm_m_s": {"600 K": 0.0094, "900 K": 0.12}, "undoped_conductivity_over_relaxation_time_by_axis_1e18_per_ohm_m_s": {"a": {"600 K": 0.014, "900 K": 0.18}, "c": {"600 K": null, "900 K": null}}, "undoped_carriers_of_each_sign_per_cm3": {"600 K": 7.3e+16, "900 K": 1.5e+18}, "fermi_level_below_the_valence_band_top_eV": {"300 K": [-0.11, -0.05, 0.02, 0.15], "600 K": [-0.28, -0.16, -0.04, 0.14], "900 K": [-0.42, -0.29, -0.11, 0.12]}, "conductivity_mass_in_electron_masses": {"300 K": [1.1, 1.1, 1.1, 1.7], "600 K": [1.4, 1.4, 1.4, 2.0], "900 K": [1.7, 1.7, 1.7, 2.2]}, "seebeck_mass_in_electron_masses": {"300 K": [2.1, 2.1, 2.1, 1.1], "600 K": [1.8, 1.7, 1.7, 1.3], "900 K": [1.6, 1.6, 1.6, 1.4]}, "highest_power_factor_over_relaxation_time_1e10_W_per_m_K2_s": {"300 K": 10, "600 K": 16, "900 K": 20}, "doping_at_that_power_factor_per_cm3": {"300 K": 1e+20, "600 K": 3e+20, "900 K": 4e+20}, "seebeck_coefficient_at_that_power_factor_microvolt_per_K": {"300 K": 168, "600 K": 182, "900 K": 182}, "gap_of_these_bands_eV": 0.69}, "structure": {"cell": {"a": 3.375, "c": 20.874}, "sites": [["W", "1a", 0, 0, 0], ["Mo", "1a", 0, 0, 0.3411], ["Mo", "1b", "1/3", "2/3", 0.67], ["Te", "1a", 0, 0, 0.5809], ["Te", "1a", 0, 0, 0.759], ["Se", "1b", "1/3", "2/3", 0.0785], ["Se", "1b", "1/3", "2/3", 0.2628], ["Se", "1b", "1/3", "2/3", 0.4194], ["Se", "1b", "1/3", "2/3", 0.9214]], "relaxed_in": "r²SCAN+rVV10", "starting_structure": "a calculated one from the Alexandria database"}, "ground_state": {"method": "r²SCAN+rVV10", "program": "dft", "energy_above_hull_meV_per_atom": 39, "magnetic_order": "none"}, "notes_on_the_results": {"notes": ["The bands are r²SCAN's, corrected by a fit to HSE06's own levels at 35 k-points. Near the edges the fit misses a point that is left out of it by about 8 meV, on average.", "The bands have a gap of 0.69 eV. HSE06 was made self-consistent on a thin k-mesh, which can widen a narrow gap by about 0.05 eV.", "The sums count the calculated bands' states within 1.2 eV of the band edges, with BoltzTraP2's limit on the Fermi function's argument (fd._FD_XMAX) set to 60. For the second set, our script finds the mean squared velocity at each energy in bins of 0.005 meV, on up to eight randomly shifted k-meshes.", "BoltzTraP2 interpolated the bands from 467 k-points that symmetry leaves distinct, and misses further points near the edges by about 4 meV. The crystal's lattice planes lie up to 20.9 Å apart, so each k-point near a band edge was put on a line of 16 across the zone, at right angles to those planes. As a check, the sums were repeated with lines of half as many, and with a Fourier series that is smoother from one line to the next, each time with other random shifts. That changes the given tables of Seebeck coefficients and conductivities by 3% or less, with a coefficient's size taken as at least 86 μV/K and at most 500. Any that it changes by over 5%, or doesn't give, is null, as is an axis's coefficient wherever its conductivity is. So is any mass or power factor that rests on one, or itself changes by over 10%, or whose best doping isn't settled. The values along an axis are null wherever it conducts under 2% as well as the best, since the fit's errors of a few meV can exceed the bands' own dispersion along it.", "The undoped crystal's own electrons and holes change the coefficient by 10 μV/K or more up to 10¹⁸ per cm³ at 600 K and up to 10¹⁹ at 900 K, and the second set's often at heavier doping and lower temperature too. Those values, of which some even have their sign reversed, hang on the gap, and on giving electrons and holes the same relaxation time.", "The undoped values hang on the gap, and the coefficient above all on the assumption that electrons and holes have the same relaxation time. At 600 K they hold only for a perfect crystal, since a real one's defects can outnumber so few carriers. At 300 K so few carriers cross the gap that they aren't given.", "The values without an axis are for grains of all orientations side by side. It can conduct under 5% as well along c as it does at best, so the coefficient there is of little use, and a few carriers of the other sign can set it."]}, "run_times": {"this_property": ["r²SCAN single point, 2 runs (9 atoms): 13 s (98 k-points) and 21 s (242 k-points) on 4 vCPUs (AMD EPYC).", "r²SCAN single point with band energies, 2 runs (9 atoms, 144 k-points): 22 s (bands at 25 k-points) and 40 s (bands at 102 k-points) on 4 vCPUs (AMD EPYC).", "r²SCAN+SOC single point with band energies, 5 runs (9 atoms, 144 k-points): from 13 s (bands at 5 k-points) to 53 s (bands at 74 k-points) on 16 vCPUs, summing to 2.8 min.", "Gaussian-process model of a hybrid's correction to the bands, 3 runs: 1 to 2 s each on 4 vCPUs (AMD EPYC), summing to 5 s.", "HSE06+SOC single point with band energies, 2 runs (9 atoms, 25 k-points, light settings): 7.9 min (bands at 12 k-points) and 9.8 min (bands at 18 k-points) on 16 vCPUs (Intel Xeon).", "r²SCAN+SOC single point with band energies, 4 runs (9 atoms, 144 k-points): from 43 s (bands at 83 k-points) to 63 s (bands at 82 k-points) on 16 vCPUs (Intel Xeon), summing to 3.6 min.", "BoltzTraP2, band interpolation and Boltzmann transport, 3 runs (9 atoms, 18 bands): from 31 s (239 irreducible k-points) to 95 s (467 irreducible k-points) on 4 vCPUs (Intel Xeon), summing to 3.2 min.", "Together these used 6.7 vCPU-hours."]}}